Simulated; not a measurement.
{"subject": "A step of wet etching: the Si–Si bond of SiH(SiH₃)₂–SiH₃, attacked in water by F⁻, with 1 further water molecule", "context": "The cluster is a free molecule that stands for one site of silicon, with no lattice to hold it. The etchant is met in ammonium fluoride and buffered HF. Clusters and etchants are crossed systematically, so this needn't be a workable etch, and one step's rate isn't a film's etch rate.", "cluster_smiles": "[SiH3][SiH:1]([SiH3])[SiH3:2]", "etchant_smiles": "[F-:3]", "numbered_atoms": "1 is the centre, 2 leaves it, and 3 or an atom like it attacks. Protons on N, O, S and halogens are free to move, so the names are of the starting forms.", "total_charge": -1, "method": {"search": "A learned potential (OrbMol-v2), with a correction for the solvent that we fitted to DFT, searched at random for the complexes, intermediates and saddles, with protons passing directly or by way of the other molecules. It kept only paths on which the named etchant breaks the named bond, though a water may bind the centre too, and which leave the cluster's other bonds whole. So an attack by another of the molecules, on another bond or on a capping group may be faster. Most of that search ran on a quicker network that we taught to copy the potential, which then refined the lowest. All structures are closed shells, so no path by way of radicals, or of the solid's own electrons and holes, was searched.", "structures_and_vibrations": "B3LYP-D4 in PySCF, in a C-PCM continuum of water with SMD's radii (but at least 2 Å for metals), then converged the lowest candidates, followed each saddle downhill to both its ends by relaxations in short steps, and gave the vibrations, by differences of its forces. Its basis is def2-SVP on H to F, and def2-TZVP on heavier atoms without the main groups' f functions, with diffuse functions on N, chalcogens and halogens. Every structure, vibration and energy here is from DFT or beyond. ", "energies": "Final energies are single points by PySCF, in the def2-TZVPD basis with density fitting, in SMD's continuum of water at 25 °C, with SMD18's radii for Br and I and at least 2 Å for each metal. Elements past Kr have def2's scalar-relativistic core potentials, and there is no other relativity, no spin–orbit coupling and no counterpoise correction. The second continuum is C-PCM, with 1.2 times the van der Waals radii (1.32 Å for H, and at least 2.4 Å for metals) and no surface tensions. The values in a vacuum are on the same structures. There most ions with two or more negative charges don't bind their last electrons, which only the basis holds in. CCSD(T) is a composite estimate of its basis limit in a vacuum, with ωB97M-V's solvation energy added: Hartree–Fock in quadruple zeta, MP2's correlation extrapolated from triple and quadruple zeta (both by PySCF), and Psi4's DLPNO-CCSD(T) less its local MP2 in triple zeta, with its normal cut-offs, but for a tight one on pairs and looser ones on triples. The bases are jun-cc-pV(n+d)Z for H, B to F and Al to Cl, cc-pwCVnZ for the d block, and aug-cc-pwCVnZ less its highest diffuse shell for the heavier p block, with core potentials from Cu on. The d block's outer cores and the heavier p block's d shells are correlated, and other cores are frozen. On 14 small reactions of ours, the local approximation was 0.014 eV (0.6% of their mean size) from canonical CCSD(T) on average, and at most 0.04 eV (3%), and bound every complex a little too weakly.", "charges_and_bond_orders": "Charges, Wiberg's bond orders (both in intrinsic atomic orbitals) and frontier levels are ωB97M-V's in SMD. Atoms are numbered by their lines in that point's own structure, and angles are in degrees.", "free_energies": "A free energy adds to each method's energy the zero-point and thermal terms of a rigid rotor and harmonic oscillator, with Grimme's free-rotor entropy for soft modes, at 1 mol/L. Each state is the lowest arrangement that was found for it, with no symmetry number or entropy of conformers, so values are for one bond. Changes of conformer and of hydrogen bonds, the moves of protons away from an intermediate's centre or within the reactants' and products' complexes, and a metal's uptake of water are all taken to be fast.", "barriers_and_rates": "The barrier is the largest rise in free energy along the path, from the separate reactants, their complex, or any intermediate that is reached before that rise's top. B3LYP-D4, with estimated thermal terms, judges which minima off the path are so reached. But where such a minimum seemed deep enough to raise the barrier, and its way in lay within about 30 kJ/mol of that top, ωB97M-V at 25 °C settles it for all methods. Every method's barrier is along the path that is lowest by ωB97M-V, which needn't be its own lowest. Rates are Eyring's, with no tunnelling or recrossing. The continuum is that of pure water at 25 °C at every temperature, which is a rough stand-in for a hot or concentrated bath, and its own entropy is counted in the energy. Bringing molecules together costs a gas's entropy here, so a barrier from the separate reactants probably grows too fast with temperature, by roughly 15 kJ/mol in 100 K, and these rates give no reliable activation energy."}, "known_errors": "These calculations missed their check against measurements, in every method. On 31 measured rates of molecules in water, ωB97M-V's barriers are 13 kJ/mol (17%) off on average, which is over a hundredfold in rate. It orders 49 of 53 clearly different pairs of molecules' rates rightly, but its differences are about as far off as the measured ones are large. Against 19 etch rates of Si, Ge and their compounds, each taken as one site's barrier, it's 27 kJ/mol (30%) off, and orders only 16 of 21 clear pairs rightly, so it doesn't predict selectivities. Its 22 activation energies are 30 kJ/mol (51%) too low on average. No molecule tested an oxidation, fluoride's attack on Si, or any bond of Si or Ge but Si–O, and nothing tested HfO₂, ZrO₂, a low-k film or any III–V compound but AlN. For Si–Si and Si–H bonds, ωB97M-V's barriers are 4 kJ/mol (5%) off on average against five etch rates of silicon, in baths with no oxidant. The continuum alone hydrates a small ion too weakly, so with few waters the separate reactants lie too high, by tens of kJ/mol where there are none, and the levels above them are too low. The barrier can still be much higher, with so little water to carry a proton or hydrate the group that leaves. In our own tests, three new searches in place of the one, with an earlier and less thorough way of following them up, moved 102 barriers by 4 kJ/mol (6%) on average, 13 of them by over 10, and by at most 26. Converging and vibrating the structures again in a triple-zeta basis on every atom moved 21 smaller cases' barriers by 1.2 kJ/mol (1.4%) on average, and by at most 4. The forces leave out the grid's response. Adding it, on a finer grid, moved 34 structures' free energies by 0.3 kJ/mol on average (0.4% of a typical barrier), and by at most 3.", "separate_reactants": {"about": "The zero of every level is the cluster alone at 1 mol/L, and the etchant together with its waters at 1 mol/L, each in the continuum.", "cluster": {"centre": "Si2", "centre's_charge": -0.0, "centre's_neighbours": [{"atoms": "Si2–Si4", "group": "SiH₃, which leaves", "length_ang": 2.346, "bond_order": 1.0, "charge": 0.41}, {"atoms": "Si2–Si1", "group": "SiH₃", "length_ang": 2.346, "bond_order": 1.0, "charge": 0.41, "angle_from_the_leaving_atom": 110}, {"atoms": "Si2–Si3", "group": "SiH₃", "length_ang": 2.346, "bond_order": 1.0, "charge": 0.41, "angle_from_the_leaving_atom": 110}, {"atoms": "Si2–H8", "group": "H", "length_ang": 1.491, "bond_order": 0.96, "charge": -0.09, "angle_from_the_leaving_atom": 109}], "highest_filled_eV": -9.767, "lowest_empty_eV": 1.078}, "etchant_with_its_waters": {"molecules": "F⁻ + H₂O", "highest_filled_eV": -10.599}}, "mechanism": "associative: the centre takes a new group, and the bond breaks afterwards", "lowest_path_found": [{"point": "the reactants' complex", "molecules": "Si₄H₁₀ + F⁻ + H₂O", "free_energy_at_25_C_kJ_per_mol": {"ωB97M-V": 16.6, "PBE0-D3(BJ)": 26.4, "r²SCAN-D4": 17.7, "LC-ωPBE-D3(BJ)": 25.3, "CCSD(T)": 23.6, "ωB97M-V in C-PCM": 18.5}, "energy_without_thermal_terms_by_ωB97M-V_kJ_per_mol": -29.7, "centre": "Si2", "centre's_charge": 0.05, "centre's_neighbours": [{"atoms": "Si2–Si4", "group": "SiH₃, which leaves", "length_ang": 2.336, "bond_order": 1.0, "charge": 0.43}, {"atoms": "Si2–Si1", "group": "SiH₃", "length_ang": 2.337, "bond_order": 1.0, "charge": 0.43, "angle_from_the_leaving_atom": 111}, {"atoms": "Si2–Si3", "group": "SiH₃", "length_ang": 2.337, "bond_order": 1.0, "charge": 0.43, "angle_from_the_leaving_atom": 110}, {"atoms": "Si2–H10", "group": "H", "length_ang": 1.503, "bond_order": 0.92, "charge": -0.15, "angle_from_the_leaving_atom": 109}]}, {"point": "held point 1", "what": "No clearly lower saddle was found for this part, in which Si2–F5 forms. So B3LYP-D4 held that bond at a series of lengths, and relaxed each structure from its neighbour, starting from an arrangement that the learned potential had searched for. This is that scan's highest point.", "scan's_lengths_ang": [1.87, 2.02, 2.11, 2.19, 2.35, 2.52], "scan's_B3LYP-D4_energies_above_a_minimum_with_the_bond_whole_kJ_per_mol": [0.0, 2.0, 1.1, 0.8, -1.8, -4.0], "free_energy_at_25_C_kJ_per_mol": {"ωB97M-V": 20.2, "PBE0-D3(BJ)": 27.1, "r²SCAN-D4": 20.9, "LC-ωPBE-D3(BJ)": 32.9, "CCSD(T)": 28.7, "ωB97M-V in C-PCM": 20.1}, "energy_without_thermal_terms_by_ωB97M-V_kJ_per_mol": -22.1, "centre": "Si2", "centre's_charge": 0.29, "centre's_neighbours": [{"atoms": "Si2–Si4", "group": "SiH₃, which leaves", "length_ang": 2.34, "bond_order": 0.98, "charge": 0.36}, {"atoms": "Si2–Si1", "group": "SiH₃", "length_ang": 2.446, "bond_order": 0.84, "charge": 0.21, "angle_from_the_leaving_atom": 92}, {"atoms": "Si2–Si3", "group": "SiH₃", "length_ang": 2.34, "bond_order": 0.97, "charge": 0.36, "angle_from_the_leaving_atom": 118}, {"atoms": "Si2–F5", "group": "F", "length_ang": 2.024, "bond_order": 0.21, "charge": -0.71, "hydrogen_bonds_accepted": 1, "angle_from_the_leaving_atom": 90}, {"atoms": "Si2–H10", "group": "H", "length_ang": 1.489, "bond_order": 0.91, "charge": -0.14, "angle_from_the_leaving_atom": 121}]}, {"point": "intermediate 1", "what": "an adduct", "molecules": "Si₄H₁₀F⁻ + H₂O", "free_energy_at_25_C_kJ_per_mol": {"ωB97M-V": 12.6, "PBE0-D3(BJ)": 19.1, "r²SCAN-D4": 13.3, "LC-ωPBE-D3(BJ)": 27.1, "CCSD(T)": 20.3, "ωB97M-V in C-PCM": 11.7}, "energy_without_thermal_terms_by_ωB97M-V_kJ_per_mol": -28.8, "centre": "Si2", "centre's_charge": 0.37, "centre's_neighbours": [{"atoms": "Si2–Si4", "group": "SiH₃, which leaves", "length_ang": 2.342, "bond_order": 0.97, "charge": 0.34}, {"atoms": "Si2–Si1", "group": "SiH₃", "length_ang": 2.488, "bond_order": 0.79, "charge": 0.17, "angle_from_the_leaving_atom": 89}, {"atoms": "Si2–Si3", "group": "SiH₃", "length_ang": 2.343, "bond_order": 0.97, "charge": 0.34, "angle_from_the_leaving_atom": 117}, {"atoms": "Si2–F5", "group": "F", "length_ang": 1.871, "bond_order": 0.28, "charge": -0.68, "hydrogen_bonds_accepted": 1, "angle_from_the_leaving_atom": 93}, {"atoms": "Si2–H10", "group": "H", "length_ang": 1.494, "bond_order": 0.9, "charge": -0.15, "angle_from_the_leaving_atom": 122}]}, {"point": "saddle 1", "what": "Between the two ends of its descents, Si2–Si4 breaks.", "unstable_mode_per_cm": "49i", "that_mode_mostly_changes": ["Si2–Si4"], "free_energy_at_25_C_kJ_per_mol": {"ωB97M-V": 71.3, "PBE0-D3(BJ)": 84.7, "r²SCAN-D4": 79.1, "LC-ωPBE-D3(BJ)": 97.0, "CCSD(T)": 81.6, "ωB97M-V in C-PCM": 70.1}, "energy_without_thermal_terms_by_ωB97M-V_kJ_per_mol": 29.8, "centre": "Si2", "centre's_charge": 0.71, "centre's_neighbours": [{"atoms": "Si2–Si4", "group": "SiH₃, which leaves", "length_ang": 4.1, "bond_order": 0, "charge": -0.28}, {"atoms": "Si2–Si1", "group": "SiH₃", "length_ang": 2.351, "bond_order": 0.97, "charge": 0.36, "angle_from_the_leaving_atom": 63}, {"atoms": "Si2–Si3", "group": "SiH₃", "length_ang": 2.352, "bond_order": 0.97, "charge": 0.36, "angle_from_the_leaving_atom": 62}, {"atoms": "Si2–F5", "group": "F", "length_ang": 1.663, "bond_order": 0.57, "charge": -0.61, "hydrogen_bonds_accepted": 0, "angle_from_the_leaving_atom": 141}, {"atoms": "Si2–H10", "group": "H", "length_ang": 1.486, "bond_order": 0.92, "charge": -0.15, "angle_from_the_leaving_atom": 115}]}, {"point": "intermediate 2", "what": "an intermediate with the bond broken and a new group on the centre", "molecules": "Si₃H₇F + SiH₃⁻ + H₂O", "free_energy_at_25_C_kJ_per_mol": {"ωB97M-V": 59.0, "PBE0-D3(BJ)": 69.0, "r²SCAN-D4": 66.0, "LC-ωPBE-D3(BJ)": 85.1, "CCSD(T)": 68.2, "ωB97M-V in C-PCM": 60.2}, "energy_without_thermal_terms_by_ωB97M-V_kJ_per_mol": 22.4, "centre": "Si2", "centre's_charge": 0.69, "centre's_neighbours": [{"atoms": "Si2–Si4", "group": "SiH₃, which leaves", "length_ang": 3.629, "bond_order": 0.07, "charge": -0.21}, {"atoms": "Si2–Si1", "group": "SiH₃", "length_ang": 2.349, "bond_order": 0.97, "charge": 0.37, "angle_from_the_leaving_atom": 79}, {"atoms": "Si2–Si3", "group": "SiH₃", "length_ang": 2.348, "bond_order": 0.97, "charge": 0.37, "angle_from_the_leaving_atom": 80}, {"atoms": "Si2–F5", "group": "F", "length_ang": 1.674, "bond_order": 0.54, "charge": -0.62, "hydrogen_bonds_accepted": 0, "angle_from_the_leaving_atom": 171}, {"atoms": "Si2–H10", "group": "H", "length_ang": 1.483, "bond_order": 0.92, "charge": -0.15, "angle_from_the_leaving_atom": 70}]}, {"point": "saddle 2", "what": "Between the two ends of its descents, Si2–O6 forms and H17 moves from O6 to Si4.", "unstable_mode_per_cm": "907i", "that_mode_mostly_changes": ["O6–H17", "Si4–H17"], "free_energy_at_25_C_kJ_per_mol": {"ωB97M-V": 68.7, "PBE0-D3(BJ)": 81.4, "r²SCAN-D4": 68.3, "LC-ωPBE-D3(BJ)": 91.4, "CCSD(T)": 83.9, "ωB97M-V in C-PCM": 63.1}, "energy_without_thermal_terms_by_ωB97M-V_kJ_per_mol": 35.5, "centre": "Si2", "centre's_charge": 0.74, "centre's_neighbours": [{"atoms": "Si2–Si4", "group": "SiH₃, which leaves", "length_ang": 4.494, "bond_order": 0, "charge": -0.07}, {"atoms": "Si2–Si1", "group": "SiH₃", "length_ang": 2.348, "bond_order": 0.96, "charge": 0.35, "angle_from_the_leaving_atom": 77}, {"atoms": "Si2–Si3", "group": "SiH₃", "length_ang": 2.352, "bond_order": 0.96, "charge": 0.34, "angle_from_the_leaving_atom": 63}, {"atoms": "Si2–F5", "group": "F", "length_ang": 1.742, "bond_order": 0.44, "charge": -0.67, "hydrogen_bonds_accepted": 0, "angle_from_the_leaving_atom": 147}, {"atoms": "Si2–O6", "group": "OH₂", "length_ang": 2.066, "bond_order": 0.32, "charge": -0.79, "hydrogen_bonds_accepted": 0, "angle_from_the_leaving_atom": 36}, {"atoms": "Si2–H10", "group": "H", "length_ang": 1.484, "bond_order": 0.91, "charge": -0.16, "angle_from_the_leaving_atom": 118}], "other_changing_bonds": [{"atoms": "Si4–H17", "length_ang": 1.906, "bond_order": 0.48}, {"atoms": "O6–H17", "length_ang": 1.179, "bond_order": 0.45}]}, {"point": "the products' complex", "molecules": "Si₃H₈OF⁻ + SiH₄", "free_energy_at_25_C_kJ_per_mol": {"ωB97M-V": -49.5, "PBE0-D3(BJ)": -18.1, "r²SCAN-D4": -34.7, "LC-ωPBE-D3(BJ)": -27.3, "CCSD(T)": -34.9, "ωB97M-V in C-PCM": -48.9}, "energy_without_thermal_terms_by_ωB97M-V_kJ_per_mol": -89.7, "centre": "Si2", "centre's_charge": 0.82, "centre's_neighbours": [{"atoms": "Si2–Si4", "group": "SiH₄, which leaves", "length_ang": 4.464, "bond_order": 0, "charge": 0.57}, {"atoms": "Si2–Si1", "group": "SiH₃", "length_ang": 2.361, "bond_order": 0.93, "charge": 0.29}, {"atoms": "Si2–Si3", "group": "SiH₃", "length_ang": 2.36, "bond_order": 0.93, "charge": 0.29}, {"atoms": "Si2–F5", "group": "F", "length_ang": 1.854, "bond_order": 0.36, "charge": -0.71, "hydrogen_bonds_accepted": 0}, {"atoms": "Si2–O6", "group": "OH", "length_ang": 1.801, "bond_order": 0.53, "charge": -0.98, "hydrogen_bonds_accepted": 0}, {"atoms": "Si2–H10", "group": "H", "length_ang": 1.492, "bond_order": 0.89, "charge": -0.19}]}], "barrier": {"at_25_C_kJ_per_mol": {"ωB97M-V": 71.3, "PBE0-D3(BJ)": 84.7, "r²SCAN-D4": 79.1, "LC-ωPBE-D3(BJ)": 97.0, "CCSD(T)": 83.9, "ωB97M-V in C-PCM": 70.1}, "range_over_the_methods_kJ_per_mol": 26.9, "that_range_as_percent_of_ωB97M-V's_barrier": 38, "by_ωB97M-V_it_runs": "from the separate reactants to saddle 1", "its_parts_by_ωB97M-V_kJ_per_mol": {"energy_in_a_vacuum": -92.8, "the_continuum": 122.6, "zero_point_energy": 1.0, "thermal_enthalpy": 1.9, "minus_T_times_entropy": 38.6}, "the_same_rise_by_the_structures'_B3LYP-D4_kJ_per_mol": 99.4}, "rates": [{"celsius": 25, "barrier_by_ωB97M-V_kJ_per_mol": 71.3, "log10_of_the_rate_per_second_with_1_mol_per_L_of_etchant": {"ωB97M-V": 0.3, "PBE0-D3(BJ)": -2.0, "r²SCAN-D4": -1.1, "LC-ωPBE-D3(BJ)": -4.2, "CCSD(T)": -1.9, "ωB97M-V in C-PCM": 0.5}, "log10_of_the_dilute_rate_constant_from_the_separate_reactants_by_ωB97M-V_L_per_mol_s": 0.3}, {"celsius": 80, "barrier_by_ωB97M-V_kJ_per_mol": 78.6, "log10_of_the_rate_per_second_with_1_mol_per_L_of_etchant": {"ωB97M-V": 1.2, "PBE0-D3(BJ)": -0.7, "r²SCAN-D4": 0.1, "LC-ωPBE-D3(BJ)": -2.5, "CCSD(T)": -0.7, "ωB97M-V in C-PCM": 1.4}}], "net_reaction": {"about": "That bond's reaction with the neutral reagent, between separate molecules in the continuum with no explicit water, each at 1 mol/L but for water, which is pure. Against eight measured equilibria, ωB97M-V's net reactions are 28 kJ/mol (109%) too favourable for the four in which HF replaces a borate's OH, and 6 (47%) off on average for the rest. Against the NBS tables (Wagman et al., J. Phys. Chem. Ref. Data 11, Suppl. 2, 1982), ωB97M-V in SMD hydrates a lone HF 14 kJ/mol (43%) too weakly, and a water 4 kJ/mol (16%) too strongly, which by itself makes the side with HF too high.", "smiles": "F + [SiH3][SiH]([SiH3])[SiH3] >> F[SiH]([SiH3])[SiH3] + [SiH4]", "free_energy_at_25_C_kJ_per_mol": {"ωB97M-V": -92.4, "PBE0-D3(BJ)": -68.5, "r²SCAN-D4": -85.0, "LC-ωPBE-D3(BJ)": -76.4, "CCSD(T)": -84.6, "ωB97M-V in C-PCM": -93.7}, "energy_without_thermal_terms_by_ωB97M-V_kJ_per_mol": -83.6}, "other_saddles_or_held_points": {"about": "These are the structures' own B3LYP-D4 energies, with no thermal terms, above the reactants' complex. None is on the paths above.", "list": [{"between": ["the products' complex", "an intermediate with the bond broken and a new group on the centre"], "is_a_saddle": true, "energy_kJ_per_mol": 75.0, "changing_bonds_ang": ["Si–O 2.03", "Si–H 1.92", "O–H 1.18"]}, {"between": ["the reactants' complex", "intermediate 2"], "is_a_saddle": true, "energy_kJ_per_mol": 87.7, "changing_bonds_ang": ["Si–Si 2.96"]}, {"between": ["the reactants' complex", "an adduct"], "is_a_saddle": true, "energy_kJ_per_mol": 105.7, "changing_bonds_ang": ["F–H 0.94", "O–H 3.89"]}]}, "starts_in_the_search": 9780, "series": ["Si–SiH₃, with H or SiH₃ on the centre, in which what changes is the number of SiH₃ groups on the centre", "SiH–SiH₃, with SiH₃ or GeH₃ on the centre, in which what changes is the number of GeH₃ groups on the centre", "MH with three M′H₃ groups, one of which leaves, in which what changes is the elements M and M′", "SiH–SiH₃, with SiH₃ or OSiH₃ on the centre, in which what changes is the number of OSiH₃ groups on the centre", "SiH(SiH₃)₂–SiH₃ with each etchant"], "structures_ang": {"the separate cluster": ["Si -0.854 -2.035 -0.219", "Si -0.554 0.232 0.304", "Si -0.176 1.452 -1.663", "Si 1.281 0.477 1.745", "H 0.366 -2.557 -0.890", "H -1.093 -2.835 1.012", "H -2.010 -2.222 -1.136", "H -1.780 0.748 0.977", "H 1.048 0.942 -2.337", "H 0.017 2.896 -1.365", "H -1.322 1.314 -2.602", "H 1.491 1.907 2.096", "H 1.077 -0.292 3.001", "H 2.510 -0.028 1.078"], "the reactants' complex": ["Si 1.771 -1.879 -0.261", "Si 0.267 -0.377 -1.231", "Si 0.822 1.822 -0.668", "Si -1.920 -0.858 -0.568", "F 0.100 -0.148 1.384", "O -1.213 1.493 2.779", "H 1.082 -2.884 0.591", "H 2.517 -2.654 -1.299", "H 2.800 -1.187 0.559", "H 0.354 -0.517 -2.725", "H 1.166 2.631 -1.877", "H -0.308 2.525 -0.005", "H 2.007 1.886 0.228", "H -2.782 -1.211 -1.738", "H -2.572 0.306 0.087", "H -1.983 -2.021 0.356", "H -1.417 2.230 2.186", "H -0.691 0.841 2.203"], "held point 1": ["Si -1.587 2.090 -0.021", "Si -0.845 -0.239 0.036", "Si 0.475 0.122 1.933", "Si 0.188 -0.060 -2.057", "F -0.337 -2.197 0.113", "O 2.197 -2.814 -0.162", "H -0.547 3.084 -0.450", "H -2.736 2.331 -0.956", "H -2.071 2.619 1.299", "H -2.234 -0.762 0.162", "H 1.493 -0.924 2.235", "H 1.205 1.417 1.802", "H -0.390 0.247 3.143", "H 1.408 0.786 -1.914", "H 0.608 -1.337 -2.696", "H -0.698 0.643 -3.031", "H 1.238 -2.579 -0.048", "H 2.633 -2.425 0.611"], "intermediate 1": ["Si -1.575 2.045 -0.004", "Si -0.818 -0.325 0.034", "Si 0.504 0.138 1.912", "Si 0.184 -0.017 -2.061", "F -0.381 -2.144 0.077", "O 2.186 -2.885 -0.139", "H -0.566 3.105 -0.349", "H -2.689 2.287 -0.984", "H -2.151 2.531 1.299", "H -2.245 -0.744 0.170", "H 1.435 -0.943 2.351", "H 1.339 1.346 1.652", "H -0.352 0.464 3.090", "H 1.308 0.954 -1.915", "H 0.746 -1.231 -2.720", "H -0.772 0.590 -3.033", "H 1.242 -2.617 -0.049", "H 2.606 -2.555 0.669"], "saddle 1": ["Si 0.248 -0.869 -2.105", "Si -0.109 -1.821 0.014", "Si 0.631 -0.742 1.969", "Si 0.430 2.240 -0.149", "F 0.763 -3.237 -0.026", "O -2.444 0.540 0.120", "H 1.513 -0.097 -2.170", "H -0.888 -0.036 -2.563", "H 0.378 -2.013 -3.059", "H -1.516 -2.274 0.164", "H -0.419 0.106 2.582", "H 0.959 -1.824 2.947", "H 1.868 0.045 1.750", "H 0.533 3.247 0.998", "H 0.292 3.259 -1.281", "H 1.922 1.983 -0.307", "H -2.610 0.507 1.074", "H -1.550 0.985 0.044"], "intermediate 2": ["Si -0.806 -1.383 -1.270", "Si -1.550 0.583 -0.220", "Si -0.450 2.548 -0.881", "Si 1.645 0.100 1.432", "F -3.127 0.775 -0.748", "O 1.681 -3.272 1.756", "H -0.574 -2.468 -0.281", "H -1.818 -1.868 -2.251", "H 0.461 -1.131 -2.002", "H -1.741 0.448 1.244", "H -0.003 3.347 0.288", "H -1.364 3.404 -1.693", "H 0.730 2.224 -1.723", "H 1.149 1.169 2.401", "H 2.597 1.009 0.656", "H 0.475 0.274 0.432", "H 1.736 -2.277 1.718", "H 0.960 -3.483 1.142"], "saddle 2": ["Si 1.120 2.201 -0.120", "Si 0.251 0.632 -1.634", "Si -1.768 -0.460 -1.119", "Si -0.002 -1.491 2.319", "F -0.460 1.800 -2.713", "O 1.219 -0.720 -0.408", "H 0.751 1.852 1.279", "H 2.610 2.236 -0.180", "H 0.639 3.589 -0.376", "H 1.120 0.052 -2.688", "H -2.873 -0.076 -2.044", "H -2.220 -0.120 0.259", "H -1.632 -1.942 -1.179", "H -0.785 -0.406 3.030", "H -1.028 -2.608 2.338", "H 0.899 -1.949 3.451", "H 0.764 -1.022 0.638", "H 1.394 -1.567 -0.852"], "the products' complex": ["Si -1.225 -1.790 -0.419", "Si 0.348 -0.546 -1.664", "Si 0.614 1.748 -1.179", "Si -0.084 0.632 2.620", "F -1.075 -0.030 -2.735", "O 1.798 -1.116 -0.761", "H -0.749 -2.170 0.946", "H -2.529 -1.089 -0.227", "H -1.557 -3.080 -1.102", "H 0.946 -1.122 -2.904", "H 1.300 2.462 -2.301", "H 1.440 2.022 0.036", "H -0.678 2.467 -0.976", "H -0.782 -0.155 3.665", "H 1.133 -0.094 2.185", "H 0.300 1.956 3.169", "H -0.987 0.822 1.460", "H 1.789 -0.916 0.187"]}, "run_times": ["search by a learned potential (OrbMol-v2) plus a model of solvation, 6 runs (4 to 18 atoms): 21 to 1,010 s each on 16 vCPUs (AMD EPYC, Intel Xeon).", "convergence of saddles, with the descents to their ends, by B3LYP-D4 in C-PCM water, in PySCF, 9 runs (18 atoms): 212 to 759 s each on 8 vCPUs (AMD EPYC, Intel Xeon).", "relaxation of the lowest candidates by B3LYP-D4 in C-PCM water, in PySCF, 4 runs (18 atoms): 194 to 275 s each on 8 vCPUs (AMD EPYC, Intel Xeon).", "vibrations by B3LYP-D4 in C-PCM water, in PySCF, 9 runs (14 to 18 atoms): 98 to 301 s each on 16 vCPUs (AMD EPYC, Intel Xeon).", "def2-TZVPD single points in PySCF, in four functionals in SMD water, and in ωB97M-V also in C-PCM and a vacuum, 14 runs (2 to 18 atoms): 11 to 459 s each on 4 vCPUs (AMD EPYC, Intel Xeon).", "relaxed scan of a bond by B3LYP-D4 in C-PCM water, in PySCF, 2 runs (18 atoms): 130 to 394 s each on 8 vCPUs (AMD EPYC, Intel Xeon).", "relaxation of the lowest candidates by B3LYP-D4 in C-PCM water, in PySCF, 5 runs (2 to 14 atoms): 12 to 34 s each on 4 vCPUs (AMD EPYC).", "search by a learned potential (OrbMol-v2) plus a model of solvation, 3 runs (2 to 5 atoms): 11 to 16 s each on 4 vCPUs (AMD EPYC).", "vibrations by B3LYP-D4 in C-PCM water, in PySCF, 4 runs (2 to 11 atoms): 7 to 182 s each on 4 vCPUs (AMD EPYC)."]}